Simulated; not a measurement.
{"formula": "NaPTeO5", "space_group": "P-1", "property": "band gap", "method": {"name": "HSE06, without phonons or spin–orbit coupling, but for the values that name the coupling", "program": "dft"}, "notes": ["HSE06's band edges were sought on its k-mesh, at points where the ground state's bands lie at or near their edges, and where its own levels pointed to a narrower gap. So a place that symmetry doesn't fix is usually taken from those bands, and is only rough.", "The change that spin–orbit coupling makes to the gap is from HSE06 made self-consistent with it.", "Coordinates of k are in the reciprocal axes of the conventional cell."], "structure": {"cell": {"a": 5.637, "b": 6.529, "c": 6.834, "alpha": 103.14, "beta": 106.66, "gamma": 109.38}, "sites": [["Na", "2i", 0.1738, 0.3567, 0.1219], ["P", "2i", 0.1777, 0.3633, 0.6748], ["Te", "2i", 0.3804, 0.9443, 0.7448], ["O", "2i", 0.0396, 0.6419, 0.2397], ["O", "2i", 0.0508, 0.2121, 0.4253], ["O", "2i", 0.2612, 0.9326, 0.9795], ["O", "2i", 0.3739, 0.6099, 0.7012], ["O", "2i", 0.3769, 0.2755, 0.8015]], "relaxed_in": "r²SCAN", "starting_structure": "a calculated one from the Open Quantum Materials Database"}, "values": {"band_gap_eV": 5.09, "gap_type": "indirect", "valence_top_at": "zone-boundary point k = (−0.5, 0.5, 0.5)", "conduction_bottom_at": "near k = (0.42, −0.32, 0.22)", "least_direct_gap_eV": 5.19, "least_direct_gap_at": "near k = (−0.48, 0.54, 0.19)", "band_gap_with_spin_orbit_eV": 5.03, "least_direct_gap_with_spin_orbit_eV": 5.13}, "measured": ["Measured: band gap 3.83 eV (powder, 298 K, UV-vis-NIR diffuse reflectance)."], "ground_state": {"method": "r²SCAN", "program": "dft", "energy_above_hull_meV_per_atom": 0, "band_gap_eV": 4.28, "band_gap_with_spin_orbit_eV": 4.23, "magnetic_order": "none"}, "notes_on_the_results": {"on_the_method": {"known_error": "In our tests on crystals other than halides to which it gave 4 to 6 eV, HSE06 missed 14 measured band gaps by 0.4 eV on average, nearly always too narrow, and 28 edges of absorption by as much, either way."}}, "run_times": {"this_property": ["HSE06 single point with band energies, 2 runs (16 atoms): 15 s (18 k-points, bands at 3 k-points) and 22 s (36 k-points, bands at 8 k-points) on 16 vCPUs (AMD EPYC).", "HSE06+SOC single point with band energies (16 atoms, 18 k-points, bands at 3 k-points): 92 s on 16 vCPUs (AMD EPYC).", "Together these used 34 vCPU-minutes."]}}